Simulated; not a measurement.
{"material": "amorphous Al₅₃Si₄₇ oxide", "family": "amorphous high-κ oxides", "design": {"base": "Al", "second": "Si", "second_percent": 47, "third": null, "third_percent": 0, "fourth": null, "fourth_percent": 0, "nitrogen": 0}, "nominal_atomic_percent": {"Al": 19.38, "O": 63.44, "Si": 17.18}, "method": "One cell of this glass, which learned potentials quenched from the melt and DFT then relaxed. One cell's values scatter about the glass's. Springs kept the hot anions from pairing. So fast a quench leaves more disorder than a real glass has, and the composition may really crystallise or unmix. VASP then calculated the cells in r²SCAN+rVV10 at one k-point, without spin. A cell counts as relaxed if no force is over 0.15 eV/Å. A learned potential proposes how the ions follow a strain or a field, and directions in which it slides are pinned. That can leave one cell's modulus a fifth too high. The moduli are Voigt's averages, an upper bound. Neighbours are counted within 1.32 times the cation's usual distance to its three nearest anions, and their means are over the cations. The mean bond length averages each kind of bond's median. The formation energy is from the elements' crystals and molecules, whose runs had their own cutoff and k-meshes, with no correction. The electrons' responses are plain r²SCAN's. The spectrum is of independent electrons on a finer mesh, with the empty bands raised by HSE06's shift. Tauc's line is fitted where α is 30,000 to 200,000 per cm, and no gap is given where it ends well below the cells' lowest transitions. The index is at 633 nm, from ε∞ in a finite field, with that spectrum's dispersion.", "check_against_measurements": {"summary": "Against measurements on dense films and bulk glasses of oxides and oxynitrides, this method's mean error, and its root-mean-square error in a change, were: density 1% low and 5% (45 cases); Young's modulus 18% low and 21% (29 cases); index 1% high and 3% (34 cases); dielectric constant κ 3% low and 37% (76 cases); Tauc gap 13% low and 23% (31 cases, and 1 with no value). Over amorphous materials of all sorts, they were 1% high and 2% for 50 bond lengths, and 1% high and 13% for 53 coordination numbers. No formation energy or thermal conductivity was compared.", "properties": {"density": {"bar": "met", "least_change_taken_as_resolved": "12%"}, "Young's modulus": {"bar": "missed, with an error in a change of 21% (23% among films), against a bar of 11% and 64% for predicting no change", "least_change_taken_as_resolved": "26%"}, "refractive index": {"bar": "missed, with an error in a change of 4.1% among films, against a bar of 3.5% and 19% for predicting no change", "least_change_taken_as_resolved": "7%"}, "dielectric constant κ": {"bar": "missed, with an error in a change of 37% (45% among films), against a bar of 15% and 90% for predicting no change", "least_change_taken_as_resolved": "57%"}, "Tauc gap": {"bar": "missed, with an error in a change of 23%, against a bar of 9% and 39% for predicting no change", "least_change_taken_as_resolved": "26%"}, "mean bond length": {"bar": "missed, with an error in a change of 2.7% among films, against a bar of 2% and 22% for predicting no change", "least_change_taken_as_resolved": "4%"}, "mean coordination number": {"bar": "missed, with an error in a change of 13% (15% among films), against a bar of 10% and 69% for predicting no change", "least_change_taken_as_resolved": "17%"}}}, "atoms_in_the_cell": {"Al": 20, "O": 64, "Si": 17}, "density_g_per_cm3": 2.711, "youngs_modulus_gpa": 107.722, "mean_coordination": 4.189, "mean_bond_length_angstrom": 1.722, "formation_energy_ev_per_atom": -3.068, "static_dielectric_constant": 5.683, "refractive_index": 1.579, "tauc_gap_ev": 6.398, "bulk_modulus_gpa": 70.654, "shear_modulus_gpa": 43.231, "electronic_dielectric_constant": 2.462, "hse06_gap_between_levels_at_gamma_ev": 5.631, "failures": [], "structure_from_the_learned_potential": {"cubic_cell_side_angstrom": 10.817, "positions_angstrom": {"Al": [[7.009, 0.024, 4.943], [8.793, 0.239, 2.203], [10.527, 5.046, 3.926], [10.383, 8.351, 3.726], [1.377, 4.144, 10.447], [6.943, 4.807, 4.246], [0.467, 4.043, 7.292], [10.488, 9.473, 0.817], [4.99, 6.775, 4.451], [1.888, 10.726, 4.887], [0.955, 8.28, 6.414], [1.699, 2.494, 3.688], [4.71, 3.801, 3.15], [8.327, 3.236, 8.688], [3.268, 3.039, 5.752], [2.771, 10.544, 1.562], [6.679, 2.434, 2.066], [9.948, 5.543, 9.829], [3.468, 9.87, 7.374], [0.036, 10.366, 7.623]], "O": [[0.767, 2.391, 10.632], [3.851, 6.048, 5.515], [0.715, 2.403, 7.95], [3.093, 7.492, 10.055], [1.977, 1.756, 2.07], [4.039, 0.119, 0.459], [4.901, 3.022, 1.548], [0.646, 3.804, 3.271], [6.738, 6.622, 4.964], [6.417, 0.188, 9.929], [5.635, 7.2, 9.485], [5.388, 5.402, 3.393], [3.052, 4.103, 10.722], [4.084, 0.063, 8.585], [2.281, 6.331, 1.476], [7.236, 0.869, 1.857], [9.992, 1.497, 1.818], [5.709, 4.509, 10.417], [6.838, 8.8, 0.373], [2.247, 1.687, 5.316], [9.953, 0.301, 6.401], [0.898, 8.942, 4.768], [8.608, 0.329, 4.092], [8.085, 7.298, 7.095], [9.874, 9.48, 2.492], [2.694, 8.817, 1.519], [8.178, 9.324, 8.877], [4.854, 3.043, 6.328], [0.148, 5.248, 0.541], [7.592, 3.724, 1.333], [3.714, 5.786, 8.164], [6.896, 1.299, 6.087], [6.316, 3.156, 3.643], [8.399, 4.619, 9.862], [3.264, 3.457, 3.992], [3.991, 8.267, 7.661], [8.752, 4.832, 4.201], [10.322, 8.649, 7.468], [0.422, 0.779, 4.149], [7.112, 9.213, 5.55], [0.206, 0.148, 9.207], [4.821, 7.21, 1.166], [7.309, 3.974, 5.879], [10.596, 4.805, 5.72], [0.182, 7.838, 0.638], [6.767, 2.899, 8.16], [7.253, 6.303, 0.651], [4.679, 2.185, 9.87], [9.181, 7.722, 4.767], [2.247, 4.25, 6.655], [1.009, 10.685, 0.871], [9.49, 2.545, 5.16], [9.462, 7.073, 9.338], [1.652, 9.856, 7.052], [9.275, 2.049, 9.452], [5.585, 0.004, 3.95], [1.605, 6.762, 6.775], [8.938, 10.263, 0.338], [9.331, 3.918, 7.405], [2.998, 10.536, 3.37], [0.043, 6.622, 2.984], [4.545, 8.334, 3.931], [3.588, 10.159, 5.633], [0.516, 4.778, 8.989]], "Si": [[7.196, 4.752, 0.206], [9.039, 3.987, 5.741], [4.328, 9.892, 4.172], [0.685, 6.558, 1.44], [3.256, 7.516, 0.858], [4.519, 3.459, 10.798], [6.118, 7.385, 0.213], [7.568, 9.93, 10.281], [8.944, 8.059, 8.217], [9.842, 0.998, 4.97], [4.8, 0.567, 9.93], [7.775, 7.773, 5.556], [4.138, 7.205, 8.839], [10.808, 1.738, 9.213], [0.63, 1.441, 1.239], [2.901, 5.797, 6.755], [6.381, 2.702, 6.623]]}}, "structure_relaxed_by_dft": {"cubic_cell_side_angstrom": 10.773, "positions_angstrom": {"Al": [[6.98, 0.036, 4.929], [8.756, 0.232, 2.178], [10.485, 5.019, 3.899], [10.337, 8.314, 3.705], [1.372, 4.132, 10.408], [6.907, 4.777, 4.212], [0.467, 4.047, 7.263], [10.45, 9.429, 0.796], [4.967, 6.746, 4.394], [1.87, 10.654, 4.867], [0.936, 8.226, 6.387], [1.668, 2.445, 3.681], [4.674, 3.756, 3.144], [8.289, 3.244, 8.667], [3.236, 2.993, 5.746], [2.75, 10.539, 1.548], [6.645, 2.398, 2.068], [9.919, 5.543, 9.809], [3.453, 9.815, 7.338], [0.031, 10.306, 7.594]], "O": [[0.756, 2.39, 10.576], [3.836, 6.023, 5.469], [0.701, 2.398, 7.901], [3.1, 7.441, 10.017], [1.981, 1.737, 2.047], [4.028, 0.14, 0.45], [4.882, 2.984, 1.543], [0.639, 3.77, 3.244], [6.706, 6.59, 4.918], [6.388, 0.217, 9.859], [5.654, 7.158, 9.461], [5.355, 5.358, 3.355], [3.041, 4.112, 10.696], [4.053, 0.083, 8.527], [2.298, 6.309, 1.51], [7.192, 0.835, 1.815], [9.936, 1.51, 1.806], [5.702, 4.509, 10.404], [6.816, 8.798, 0.384], [2.218, 1.643, 5.328], [9.916, 0.273, 6.357], [0.896, 8.906, 4.744], [8.562, 0.337, 4.062], [8.023, 7.252, 7.07], [9.831, 9.44, 2.471], [2.683, 8.807, 1.498], [8.128, 9.307, 8.821], [4.824, 3.021, 6.308], [0.156, 5.22, 0.559], [7.566, 3.703, 1.368], [3.736, 5.741, 8.125], [6.888, 1.294, 6.093], [6.278, 3.114, 3.645], [8.385, 4.601, 9.855], [3.233, 3.402, 3.988], [4.019, 8.229, 7.635], [8.713, 4.81, 4.169], [10.264, 8.596, 7.432], [0.422, 0.784, 4.104], [7.073, 9.18, 5.525], [0.2, 0.139, 9.172], [4.821, 7.192, 1.184], [7.269, 3.966, 5.855], [10.557, 4.804, 5.69], [0.198, 7.796, 0.625], [6.726, 2.919, 8.149], [7.255, 6.291, 0.696], [4.646, 2.205, 9.8], [9.148, 7.689, 4.759], [2.238, 4.223, 6.631], [0.996, 10.648, 0.853], [9.458, 2.538, 5.154], [9.388, 7.059, 9.329], [1.643, 9.79, 7.032], [9.217, 2.026, 9.404], [5.557, 0.041, 3.937], [1.605, 6.724, 6.767], [8.918, 10.234, 0.316], [9.289, 3.927, 7.383], [2.975, 10.502, 3.352], [0.048, 6.597, 2.984], [4.547, 8.309, 3.869], [3.57, 10.087, 5.601], [0.519, 4.777, 8.956]], "Si": [[7.188, 4.74, 0.242], [8.997, 3.985, 5.72], [4.31, 9.861, 4.138], [0.701, 6.528, 1.448], [3.257, 7.496, 0.867], [4.504, 3.458, 10.758], [6.121, 7.369, 0.236], [7.538, 9.922, 10.231], [8.884, 8.027, 8.184], [9.802, 0.995, 4.939], [4.774, 0.587, 9.871], [7.732, 7.735, 5.531], [4.159, 7.158, 8.807], [10.755, 1.73, 9.164], [0.618, 1.446, 1.225], [2.905, 5.761, 6.723], [6.353, 2.7, 6.612]]}}, "run_times": ["melt and quench on the learned potential PET-MAD-S 1.6 (with VASP's single points, to correct its pressure), 6 runs (96 to 104 atoms): 4,921 to 7,424 s each on 4 vCPUs (AMD EPYC).", "r²SCAN+rVV10 relaxation in VASP, 6 runs (96 to 104 atoms): 183 to 392 s each on 16 vCPUs (AMD EPYC, Intel Xeon).", "r²SCAN response to a field in VASP, 4 runs (101 to 104 atoms): 513 to 1,303 s each on 16 vCPUs (AMD EPYC, Intel Xeon).", "r²SCAN+rVV10 force constants in VASP, 4 runs (101 to 104 atoms): 355 to 579 s each on 16 vCPUs (AMD EPYC).", "r²SCAN+rVV10 elastic constants in VASP, 6 runs (96 to 104 atoms): 469 to 1,072 s each on 16 vCPUs (AMD EPYC, Intel Xeon).", "HSE06 levels in VASP, 4 runs (101 to 104 atoms): 97 to 164 s each on 16 vCPUs (AMD EPYC, Intel Xeon).", "r²SCAN optical spectrum in VASP, 4 runs (101 to 104 atoms): 340 to 608 s each on 16 vCPUs (AMD EPYC).", "r²SCAN response to a field in VASP (again, by damped steps, as the Born charges had missed their sum rule) (104 atoms): 1,266 s on 16 vCPUs (Intel Xeon)."]}